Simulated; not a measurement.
{"capacitor": "A film of tetragonal (P4mm) KNbO₃ (001), 16 cation planes thick, ending in NbO₂ below and KO above, at the polar bulk's lattice, between TiN(001) electrodes", "model": "It's a periodic stack at 0 K, which starts as one domain with abrupt, coherent interfaces, though the search may move their outermost anions. One slab of the electrode joins the film's top to the next image's bottom, which shorts the capacitor. The cell's area is 15.8 Å², each plane has 1 of the film's cations, and the electrodes are strained onto it. All but three planes at each face of the film move sideways as one, so in its middle the octahedra can't tilt, nor the film polarise in its plane. Each electrode is centred on the fourfold axis of a simple perovskite's cell, and the stack is held to whatever symmetry it has.", "method": "Plane-wave PAW DFT in VASP 6.6.1 at 520 eV, with 9 irreducible k-points, Gaussian smearing of 0.15 eV and no spin. For each face the learned potential PET-MAD proposed structures, from the registries that keep a simple perovskite's fourfold axis, at one orientation of the electrode. The whole stack's atoms and its third cell vector were then relaxed in r²SCAN+rVV10, with PET-MAD proposing the steps. Every other method is a single point on that structure. A barrier is the distance from the Fermi level to the film's band edge, extrapolated to its outermost cations along the straight line of the electrostatic potential at its middle's atoms, whose slope is the field. In a polar (001) fluorite that line is fitted with a tail from each face, which falls to 31% a plane, so its field is the one that the middle would have without the faces' distortions. r²SCAN+rVV10's edges are those of a crystal that repeats the film's middle, on a Γ-centred mesh and without spin–orbit coupling. Each other method's edges are those, moved by its difference from r²SCAN+rVV10 in the bulk. r²SCAN+rVV10, PBEsol, LDA and RPBE, whose gaps are too small, are each self-consistent in the whole stack, as is TASK, whose gap is wider. The values with HSE06's edges keep r²SCAN+rVV10's potential and Fermi level in the stack. The polarisation is the Berry phase of the crystal that repeats the middle, and the displacement field adds the electrons' response to the film's field, by PBEsol's optical permittivity. A layer's offset is null where it lacks a fifth or more of the bulk's anions. A contact is a pair within 1.2 times the sum of its covalent radii, and isn't a bond where anions lie between two metals.", "known_errors": "These ideal interfaces miss our marks against measured ones, which are rough, oxidised and full of defects. Our 52 barriers with HSE06's edges are a mean of 0.6 eV (28%) off, counting three that we couldn't calculate as wholly wrong, and their changes between electrodes 0.47 eV (94%), with 71% of signs right. In GaN the Fermi level always came out too near the valence band, by up to 1.2 eV. In our own tests, HSE06 in the whole stack differed from its edges alone by a mean of 0.15 eV, and by up to 0.7 (25%). An electrode twice as thick moved two stacks' barriers by up to 0.07 eV (3%), and Quantum ESPRESSO matched VASP's PBEsol barriers to a mean of 0.01 eV (under 1%). The barriers' changes on switching also miss our mark. Eight are a mean of 0.7 eV (130%) from measured ones, which is worse than guessing no change. SrRuO₃'s screening length on BaTiO₃ is 2.1 and 3.4 times two measured ones. An electrode twice as thick moved two stacks' changes by 0.05 eV (14 and 10%). Faces of nearly the same energy can have very different barriers, and the search can miss a lower one. Between HfO₂, Hf₀.₅Zr₀.₅O₂ and ZrO₂ on one electrode, beyond the usual shift between those films, 30% of the barriers differed by over 0.25 eV (14% of their mean), and the worst by 2.5 eV, which can reverse the change on switching. So such a difference may come from the face that was found, and not from the film or electrode.", "numerical_checks": {"polarised_upwards": "The relaxation took 34 DFT points, and left a largest force of 0.004 eV/Å. A single point with spin ended with no moment over 0.05 µB. A finer k-mesh moves PBEsol's barriers by up to 0.062 eV (4.0% of its gap), and the voltage across the film from -0.311 to -0.302 V (by 3%).", "polarised_downwards": "The relaxation took 11 DFT points, and left a largest force of 0.014 eV/Å. A single point with spin kept some moments, but changed the energy by under 0.005 eV a cell, which is too little to tell whether the stack is magnetic. A finer k-mesh moves PBEsol's barriers by up to 0.120 eV (7.7% of its gap), and the voltage across the film from -0.085 to -0.053 V (by 38%)."}, "doubts": ["The electrode is strained by up to 6.0%.", "Some of these results are doubtful; see the notes after them."], "the_film's_bulk": {"lattice": "stress-free", "atoms_in_its_cell": 5, "that_cell's_r²SCAN+rVV10_edges_A": [3.97, 3.97, 4.063], "angles_deg": [90.0, 90.0, 90.0], "gaps_eV": {"r²SCAN+rVV10": 1.98, "PBEsol": 1.55, "LDA": 1.53, "RPBE": 1.64, "TASK": 2.44, "HSE06": 2.91}, "the_polar_phase's_r²SCAN+rVV10_polarisation_across_the_film_uC_per_cm2": 37.8, "its_PBEsol_optical_permittivity": 5.02}, "the_electrodes": {"crystal": "rock-salt TiN", "face": "TiN(001)", "r²SCAN+rVV10_bulk_a_b_c_A": [4.222, 4.222, 4.222], "principal_strains_to_fit_the_film_percent": [-6.0, -6.0], "atomic_planes": 5, "atoms_in_its_first_plane": {"Ti": 2, "N": 2}}, "polarised_upwards": {"outcome": "Its polar displacements reverse part of the way across, and point inwards on both sides, so its polarisation and field are only means over two opposed domains.", "between_the_outermost_cation_planes_A": 30.04, "barriers_at_the_bottom_and_top_eV": {"HSE06's edges on r²SCAN+rVV10's line-up": {"for_holes": [2.94, 3.25]}, "r²SCAN+rVV10": {"for_electrons": [-0.3, -0.61], "for_holes": [2.24, 2.55]}, "PBEsol": {"for_electrons": [-0.33, -0.64], "for_holes": [1.84, 2.15]}, "LDA": {"for_electrons": [-0.34, -0.65], "for_holes": [1.82, 2.13]}, "RPBE": {"for_electrons": [-0.32, -0.63], "for_holes": [1.92, 2.23]}, "TASK": {"for_electrons": [-0.27, -0.59], "for_holes": [2.67, 2.99]}, "PBEsol_on_a_finer_k-mesh": {"for_electrons": [-0.28, -0.58], "for_holes": [1.78, 2.09]}}, "r²SCAN+rVV10_in_the_middle": {"upward_polarisation_of_its_structure_at_no_field_uC_per_cm2": -5.4, "upward_displacement_field_uC_per_cm2": -5.8, "strain_across_the_film_percent": -0.9}, "r²SCAN+rVV10_cation_planes_from_the_bottom": {"height_A": [0.0, 1.99, 4.06, 6.02, 8.08, 10.04, 12.06, 14.04, 16.02, 18.04, 20.0, 22.07, 24.03, 26.12, 28.09, 30.04], "cations'_offset_above_their_layer's_anions_A": [0.21, 0.12, 0.15, 0.09, 0.1, 0.05, 0.03, -0.01, -0.05, -0.06, -0.12, -0.1, -0.17, -0.13, -0.2, -0.4], "that_offset_in_the_bulk_A": [0.16, 0.11, 0.16, 0.11, 0.16, 0.11, 0.16, 0.11, 0.16, 0.11, 0.16, 0.11, 0.16, 0.11, 0.16, 0.11], "states_at_the_Fermi_level_per_eV_and_cation": [0.46, 0.0053, 0.46, 0.0069, 0.63, 0.01, 0.95, 0.013, 0.9, 0.0098, 0.6, 0.0068, 0.46, 0.0059, 0.53, 0.033], "cations'_mean_Bader_charge_e": [2.64, 0.83, 2.82, 0.83, 2.82, 0.83, 2.8, 0.83, 2.8, 0.83, 2.82, 0.83, 2.81, 0.83, 2.76, 0.8]}, "r²SCAN+rVV10_interfaces": {"bottom": {"outermost_cations_to_the_electrode's_first_plane_A": 2.33, "that_plane's_buckling_A": 0.17, "outermost_non-metals'_heights_beyond_those_cations_A": {"O": [0.17, 0.24]}, "contacts_from_the_film_to_the_electrode": [{"pair": "O–Ti", "per_nm2": 12.7, "shortest_and_mean_A": [2.1, 2.12]}, {"pair": "Nb–N", "per_nm2": 6.3, "shortest_and_mean_A": [2.25, 2.25]}, {"pair": "Nb–Ti", "per_nm2": 25.4, "shortest_and_mean_A": [3.02, 3.06]}], "Bader_charge_of_the_electrode's_nearer_half_e_per_nm2": 1.72, "outermost_non-metals'_mean_Bader_charges_e": {"O": -1.27}, "search": "Of 4 structures relaxed on PET-MAD, no other was distinct and low enough to try in DFT."}, "top": {"outermost_cations_to_the_electrode's_first_plane_A": 2.68, "that_plane's_buckling_A": 0.87, "outermost_non-metals'_heights_beyond_those_cations_A": {"O": [0.4]}, "contacts_from_the_film_to_the_electrode": [{"pair": "O–Ti", "per_nm2": 6.3, "shortest_and_mean_A": [1.76, 1.76]}, {"pair": "K–Ti", "per_nm2": 31.7, "shortest_and_mean_A": [3.03, 3.44]}], "Bader_charge_of_the_electrode's_nearer_half_e_per_nm2": 3.02, "outermost_non-metals'_mean_Bader_charges_e": {"O": -1.2}, "search": "Of 4 structures relaxed on PET-MAD, no other was distinct and low enough to try in DFT."}}, "r²SCAN+rVV10_structure": {"formula": "Nb8O24K8Ti10N10", "cell_A": [[3.97, 0.0, 0.0], [0.0, 3.97, 0.0], [-1.985, 0.0, 43.91]], "atoms_x_y_z_A": "N 1.98 0.00 -4.55; Ti 0.00 0.00 -4.53; N 0.00 1.98 -4.49; Ti 1.98 1.98 -4.39; N 0.00 0.00 -2.43; Ti 0.00 1.98 -2.38; Ti 1.98 0.00 -2.27; N 1.98 1.98 -2.25; O 0.00 1.98 -0.24; O 1.98 0.00 -0.17; Nb 1.98 1.98 0.00; O 1.98 1.98 1.86; K 0.00 0.00 1.99; O 0.00 1.98 3.90; O 1.98 0.00 3.91; Nb 1.98 1.98 4.06; O 1.98 1.98 5.94; K 0.00 0.00 6.02; O 1.98 0.00 7.98; O 0.00 1.98 7.98; Nb 1.98 1.98 8.08; O 1.98 1.98 9.99; K 0.00 0.00 10.04; O 1.98 0.00 12.03; O 0.00 1.98 12.03; Nb 1.98 1.98 12.06; K 0.00 0.00 14.04; O 1.98 1.98 14.05; Nb 1.98 1.98 16.02; O 1.98 0.00 16.07; O 0.00 1.98 16.07; K 0.00 0.00 18.04; O 1.98 1.98 18.10; Nb 1.98 1.98 20.00; O 1.98 0.00 20.12; O 0.00 1.98 20.12; K 0.00 0.00 22.07; O 1.98 1.98 22.17; Nb 1.98 1.98 24.03; O 1.98 0.00 24.20; O 0.00 1.98 24.20; K 0.00 0.00 26.12; O 1.98 1.98 26.25; Nb 1.98 1.98 28.09; O 1.98 0.00 28.29; O 0.00 1.98 28.29; K 0.00 0.00 30.04; O 1.98 1.98 30.44; Ti 1.98 1.98 32.20; N 1.98 0.00 32.78; N 0.00 1.98 32.80; Ti 0.00 0.00 33.07; Ti 0.00 1.98 35.00; N 0.00 0.00 35.04; Ti 1.98 0.00 35.06; N 1.98 1.98 35.13; Ti 0.00 0.00 37.11; N 1.98 0.00 37.22; N 0.00 1.98 37.24; Ti 1.98 1.98 37.33"}}, "polarised_downwards": {"outcome": "It stays polar, with 94% of the bulk's polarisation across its middle.", "between_the_outermost_cation_planes_A": 30.22, "barriers_at_the_bottom_and_top_eV": {"r²SCAN+rVV10": {"for_electrons": [-0.32, -0.41], "for_holes": [2.31, 2.39]}, "PBEsol": {"for_electrons": [-0.35, -0.44], "for_holes": [1.9, 1.99]}, "LDA": {"for_electrons": [-0.36, -0.44], "for_holes": [1.88, 1.97]}, "RPBE": {"for_electrons": [-0.34, -0.42], "for_holes": [1.98, 2.06]}, "TASK": {"for_electrons": [-0.3, -0.38], "for_holes": [2.74, 2.83]}, "PBEsol_on_a_finer_k-mesh": {"for_electrons": [-0.26, -0.32], "for_holes": [1.82, 1.87]}}, "r²SCAN+rVV10_in_the_middle": {"upward_polarisation_of_its_structure_at_no_field_uC_per_cm2": -35.5, "upward_displacement_field_uC_per_cm2": -35.6, "strain_across_the_film_percent": -0.2}, "r²SCAN+rVV10_cation_planes_from_the_bottom": {"height_A": [0.0, 2.03, 3.98, 6.03, 7.99, 10.06, 12.02, 14.1, 16.06, 18.15, 20.12, 22.22, 24.18, 26.28, 28.27, 30.22], "cations'_offset_above_their_layer's_anions_A": [0.0, -0.02, -0.08, -0.07, -0.12, -0.08, -0.14, -0.1, -0.16, -0.1, -0.17, -0.12, -0.19, -0.15, -0.21, -0.42], "that_offset_in_the_bulk_A": [-0.16, -0.11, -0.16, -0.11, -0.16, -0.11, -0.16, -0.11, -0.16, -0.11, -0.16, -0.11, -0.16, -0.11, -0.16, -0.11], "states_at_the_Fermi_level_per_eV_and_cation": [0.18, 0.0047, 0.34, 0.0047, 0.31, 0.0039, 0.23, 0.0032, 0.2, 0.0031, 0.22, 0.0037, 0.31, 0.005, 0.51, 0.028], "cations'_mean_Bader_charge_e": [2.4, 0.83, 2.82, 0.83, 2.84, 0.83, 2.84, 0.83, 2.84, 0.83, 2.83, 0.83, 2.82, 0.83, 2.77, 0.8]}, "r²SCAN+rVV10_interfaces": {"bottom": {"outermost_cations_to_the_electrode's_first_plane_A": 2.15, "that_plane's_buckling_A": 0.2, "outermost_non-metals'_heights_beyond_those_cations_A": {"O": [0.0, 0.0]}, "contacts_from_the_film_to_the_electrode": [{"pair": "O–Ti", "per_nm2": 12.7, "shortest_and_mean_A": [2.06, 2.06]}, {"pair": "Nb–N", "per_nm2": 6.3, "shortest_and_mean_A": [2.21, 2.21]}, {"pair": "Nb–Ti", "per_nm2": 25.4, "shortest_and_mean_A": [2.86, 2.86]}], "Bader_charge_of_the_electrode's_nearer_half_e_per_nm2": 2.27, "outermost_non-metals'_mean_Bader_charges_e": {"O": -1.27}, "search": "Of 4 structures relaxed on PET-MAD, no other was distinct and low enough to try in DFT."}, "top": {"outermost_cations_to_the_electrode's_first_plane_A": 2.69, "that_plane's_buckling_A": 0.86, "outermost_non-metals'_heights_beyond_those_cations_A": {"O": [0.42]}, "contacts_from_the_film_to_the_electrode": [{"pair": "O–Ti", "per_nm2": 6.3, "shortest_and_mean_A": [1.75, 1.75]}, {"pair": "K–Ti", "per_nm2": 31.7, "shortest_and_mean_A": [3.03, 3.45]}], "Bader_charge_of_the_electrode's_nearer_half_e_per_nm2": 2.87, "outermost_non-metals'_mean_Bader_charges_e": {"O": -1.2}, "search": "Of 4 structures relaxed on PET-MAD, no other was distinct and low enough to try in DFT."}}, "r²SCAN+rVV10_structure": {"formula": "K8O24Nb8Ti10N10", "cell_A": [[3.97, 0.0, 0.0], [0.0, 3.97, 0.0], [-1.985, 0.0, 43.947]], "atoms_x_y_z_A": "Ti 1.98 0.00 -6.63; N 0.00 0.00 -6.55; N 1.98 1.98 -6.51; Ti 0.00 1.98 -6.47; N 1.98 0.00 -4.40; Ti 0.00 0.00 -4.38; N 0.00 1.98 -4.32; Ti 1.98 1.98 -4.29; N 0.00 0.00 -2.26; N 1.98 1.98 -2.21; Ti 1.98 0.00 -2.07; Ti 0.00 1.98 -2.06; Nb 1.98 1.98 0.00; O 1.98 0.00 0.00; O 0.00 1.98 0.00; K 0.00 0.00 2.03; O 1.98 1.98 2.05; Nb 1.98 1.98 3.98; O 1.98 0.00 4.06; O 0.00 1.98 4.06; K 0.00 0.00 6.03; O 1.98 1.98 6.09; Nb 1.98 1.98 7.99; O 1.98 0.00 8.11; O 0.00 1.98 8.11; K 0.00 0.00 10.06; O 1.98 1.98 10.14; Nb 1.98 1.98 12.02; O 1.98 0.00 12.16; O 0.00 1.98 12.16; K 0.00 0.00 14.10; O 1.98 1.98 14.20; Nb 1.98 1.98 16.06; O 1.98 0.00 16.22; O 0.00 1.98 16.22; K 0.00 0.00 18.15; O 1.98 1.98 18.26; Nb 1.98 1.98 20.12; O 0.00 1.98 20.28; O 1.98 0.00 20.29; K 0.00 0.00 22.22; O 1.98 1.98 22.33; Nb 1.98 1.98 24.18; O 1.98 0.00 24.37; O 0.00 1.98 24.37; K 0.00 0.00 26.28; O 1.98 1.98 26.43; Nb 1.98 1.98 28.27; O 1.98 0.00 28.47; O 0.00 1.98 28.47; K 0.00 0.00 30.22; O 1.98 1.98 30.64; Ti 1.98 1.98 32.39; N 0.00 1.98 32.99; N 1.98 0.00 32.99; Ti 0.00 0.00 33.25; Ti 1.98 0.00 35.20; Ti 0.00 1.98 35.22; N 0.00 0.00 35.24; N 1.98 1.98 35.30"}}, "notes_on_the_results": {"doubts": ["With the film polarised upwards, it didn't keep its starting state throughout. Its polar displacements reverse part of the way across, and point inwards on both sides, so its polarisation and field are only means over two opposed domains.", "With the film polarised upwards, in r²SCAN+rVV10 a band edge at a face is past the Fermi level, so carriers have spilled into the film and fill its middle. ", "With the film polarised upwards, the potential in the film's middle strays 0.12 eV (rms) from a straight line, so its field and barriers are rough.", "With the film polarised downwards, a finer k-mesh moves PBEsol's barriers by up to 0.120 eV (7.7% of its gap), and the voltage across the film from -0.085 to -0.053 V (by 38%).", "With the film polarised downwards, in r²SCAN+rVV10 a band edge at a face is past the Fermi level, so carriers have spilled into the film and fill its middle. "]}, "run_times": ["r²SCAN+rVV10 relaxation of the film's bulk crystal in VASP (5 atoms): 540 s on 32 vCPUs (AMD EPYC).", "r²SCAN+rVV10, PBEsol, LDA, RPBE, TASK band edges of the film's bulk crystal in VASP (5 atoms): 44 s on 32 vCPUs (AMD EPYC).", "HSE06 band edges of the film's bulk crystal in VASP (5 atoms): 736 s on 32 vCPUs (AMD EPYC).", "r²SCAN+rVV10 Berry phases and PBEsol optical permittivity of the film's bulk crystal in VASP (5 atoms): 486 s on 32 vCPUs (AMD EPYC).", "r²SCAN+rVV10 relaxation of an electrode's bulk crystal in VASP (8 atoms): 752 s on 16 vCPUs (AMD EPYC).", "search for an interface's structure with the learned potential PET-MAD, 4 runs (37 to 38 atoms): 25 to 45 s each on 8 vCPUs (AMD EPYC, Intel Xeon).", "first relaxation of a capacitor with the learned potential PET-MAD, 2 runs (60 atoms): 15 to 16 s each on 8 vCPUs (AMD EPYC).", "r²SCAN+rVV10 relaxation of a capacitor in VASP, with steps from PET-MAD, 6 runs (60 atoms): 1,159 to 3,804 s each on 32 vCPUs (AMD EPYC, Intel Xeon).", "r²SCAN+rVV10 single point of a capacitor in VASP, with Bader charges by critic2, 5 runs (60 atoms): 394 to 535 s each on 32 vCPUs (AMD EPYC, Intel Xeon).", "PBEsol, LDA, RPBE single points of a capacitor in VASP, 2 runs (60 atoms): 423 to 549 s each on 32 vCPUs (AMD EPYC, Intel Xeon).", "PBEsol single point of a capacitor in VASP, 2 runs (60 atoms): 391 to 538 s each on 32 vCPUs (AMD EPYC).", "r²SCAN+rVV10 single point of a capacitor with spin in VASP, 2 runs (60 atoms): 971 to 1,435 s each on 32 vCPUs (AMD EPYC).", "TASK single point of a capacitor in VASP, 2 runs (60 atoms): 421 to 422 s each on 32 vCPUs (AMD EPYC).", "r²SCAN+rVV10 band edges and Berry phase of a crystal that repeats the film's middle in VASP, 2 runs (5 atoms): 66 to 326 s each on 32 vCPUs (AMD EPYC, Intel Xeon)."]}